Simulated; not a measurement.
{"formula": "AuCdSb", "space_group": "F-43m", "property": "orbital make-up of the electronic states", "method": {"name": "r²SCAN, with Löwdin's projections of the states", "program": "our DFT code", "known_error": "In our tests on 61 crystals, our DFT code and VASP agreed within 0.05 eV on a centre and 1 point on a share nine times in ten, but another choice of orbitals often changes a share by 10 to 60% of itself, and typically moves a centre by 0.1 eV, or by 0.3 for an early metal's d and 0.7 for a metal's p."}, "notes": ["Our DFT code projects the states on free atoms' orbitals, made orthogonal by Löwdin's method, and our own script averages over energy, so counts and shares are approximate.", "A shell's centre is the mean energy of the middle 80% of its filled states, over all its element's atoms, and its marks are the means around their 10% and 90% points. Its count includes its share of the bonds, so a formally empty shell has one too.", "In our tests against measurement (in arXiv:1505.05245 and arXiv:2007.11150), r²SCAN put the d states of Zn and Cd 1.6 to 3.2 eV too high.", "Energies are from the Fermi level, and states are counted down to −12 eV, or −17 for Cd 4d, Sb 5s and Sb 5p. A shell may have gaps between its marks, so its centre is a mean and needn't be a level. Weight in a distant band can pull a mark far out, and the centre too.", "Densities of states are of both spins, and are converged to about 5%, except beside narrow peaks and in dips. Those at the Fermi level are averaged over about 0.1 eV, so beside a steep edge they take in its tail.", "The rest of the states lies in shells that aren't named, such as most elements' outer s, or in no orbital, as between the atoms. Most metals' empty p shells aren't projected on, so their neighbours' counts and shares take in part of that weight.", "These states are calculated without spin–orbit coupling, which would split Au 5d and Sb 5p."], "values": {"filled_shells": {"Au 5d": {"electrons_per_atom": 9.7, "centre_eV": -5.35, "lower_mark_eV": -6.4, "upper_mark_eV": -4.0}, "Cd 4d": {"electrons_per_atom": 10.0, "centre_eV": -9.52, "lower_mark_eV": -9.7, "upper_mark_eV": -9.0}, "Sb 5s": {"electrons_per_atom": 1.9, "centre_eV": -9.74, "lower_mark_eV": -11.2, "upper_mark_eV": -3.6}, "Sb 5p": {"electrons_per_atom": 3.9, "centre_eV": -3.49, "lower_mark_eV": -6.7, "upper_mark_eV": -0.8}}, "states_at_the_fermi_level_per_eV_per_atom": 0.24, "mean_states_per_eV_per_atom_in_ranges_from_the_fermi_level": {"−1.5 to 0 eV": 0.31, "−0.3 to 0 eV": 0.24, "0 to 0.3 eV": 0.24, "0 to 1.5 eV": 0.38}, "shares_at_the_fermi_level_percent": {"Sb 5p": 47, "Au 5d": 12, "Sb 5s": 4, "the rest": 36}, "states_at_the_fermi_level_per_eV_per_atom_of_its_element": {"Au 5d": 0.09, "Cd 4d": 0.003, "Sb 5s": 0.028, "Sb 5p": 0.35}}, "structure": {"cell": {"a": 6.605}, "sites": [["Au", "4a", 0, 0, 0], ["Cd", "4c", 0.25, 0.25, 0.25], ["Sb", "4d", 0.75, 0.75, 0.75]], "relaxed_in": "r²SCAN", "starting_structure": "a calculated one from the Materials Project"}, "ground_state": {"method": "r²SCAN", "program": "our DFT code", "energy_above_hull_meV_per_atom": 8, "magnetic_order": "none"}, "notes_on_the_results": {"notes": ["Within 1.5 eV of the Fermi level the density of states, per eV and atom and averaged over about 0.1 eV, is highest (0.62) at +0.95 eV. It stays above half of that from +0.53 to +1.48 eV. Within 1.5 eV of the Fermi level it is lowest (0.24) at +0.05 eV."]}, "run_times": {"this_property": ["Our DFT code, r²SCAN single point with density of states (3 atoms, 9×9×9 k-mesh, 17×17×17 k-mesh for the density of states): 16 s on 4 vCPUs (AMD EPYC)."]}}